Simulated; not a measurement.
{"formula": "Fe2TiO5", "space_group": "Cmcm", "property": "lattice thermal conductivity", "of": {"temperature_K": 300}, "method": {"name": "the phonons' Boltzmann equation with three-phonon, four-phonon and isotope scattering but none by spins, and wave-like tunnelling between branches, on forces from r²SCAN+U", "program": "The DFT code, phono3py 4.13 and FourPhonon 1.3, with our own scripts for the force constants", "known_error": "In our test of r²SCAN near 300 K on 44 crystals that are bonded in three dimensions, it lay typically 13% above single crystals' measured values and 50% above polycrystals', and one in ten was off by a factor of 2. None of those was a metal or a magnet, or held hydrogen."}, "notes": ["The crystal is taken as perfectly ordered, and any mixing of its elements on one kind of site, as in a solid solution, would usually lower the conductivity, and greatly if their masses differ widely.", "The conductivity is a mean over directions, for the perfect lattice as it is at 0 K, whether or not that survives to this temperature.", "The force constants were fitted to the forces in 46 randomly displaced supercells, with Born charges found by perturbation theory with PBEsol+U, on the crystal as relaxed in that, with a U of 3.5 eV on Fe.", "The strongest bonds set the cubic forces' share, which says little of a loosely held atom.", "The carriers' medians are weighted by the heat that each mode carries, and that of the free path needn't be the product of the other two. These medians follow whichever modes still carry the heat, so more scattering can raise them.", "Branches are counted from the lowest at each wavevector.", "The phonons' mesh has 550 wavevectors, and a listed mode's share of the heat is that of all its equivalent wavevectors together. The modes nearest Γ also stand for the longer waves that the mesh misses, so their shares, and those of the lowest frequencies, depend on the mesh.", "Tunnelling between branches is in the conductivity, and is left out of the shares of the heat and of the medians.", "The grains' walls are taken to scatter every phonon. The values by axis within one grain have the bulk crystal's tunnelling.", "An element's sites are numbered in the order in which the structure lists them.", "The heat capacity and the diffusivity too are the vibrations' alone.", "Wavevectors q are in the reciprocal axes of the conventional cell.", "The remaining notes are on the crystal's structure and ground state.", "A real form can lie above another if it is made at high pressure or temperature. DFT can also misrank two forms, as r²SCAN puts rutile above anatase, and hcp Co above bcc.", "In our tests on oxides, the gap in r²SCAN with a U missed measured ones by 0.5 eV on average, and was about as often too wide as too narrow.", "r²SCAN+U can choose the wrong magnetic order, or give one to a crystal that really has none."], "values": {"conductivity_W_per_m_K": 9.4, "conductivity_by_axis_W_per_m_K": {"a": 9.0, "b": 8.1, "c": 11}, "isotopically_pure_conductivity_W_per_m_K": 9.5, "conductivity_in_100_nm_grains_W_per_m_K": 5.4, "conductivity_by_axis_within_one_100_nm_grain_W_per_m_K": {"a": 5.7, "b": 4.5, "c": 6.0}, "frequency_below_which_heat_is_carried_in_100_nm_grains_cm-1": {"50%": 100, "90%": 292}, "percent_of_heat_by_the_lowest_three_branches_in_100_nm_grains": 58, "lattice_thermal_diffusivity_mm2_per_s": 3.4, "isochoric_heat_capacity_MJ_per_m3_K": 2.74, "heat_carriers": {"median_free_path_nm": 88, "median_speed_km_per_s": 3.8, "median_lifetime_ps": 14, "percent_of_heat_capacity_that_carries_half_the_heat": 0.39}, "frequency_below_which_heat_is_carried_cm-1": {"50%": 68, "90%": 232}, "percent_of_heat_by_frequency_cm-1": {"0 to 50": 31, "50 to 100": 39, "100 to 150": 13, "150 to 200": 4, "200 to 250": 4, "250 to 300": 3, "300 to 350": 2, "over 350": 3}, "percent_of_heat_by_branch": {"1": 33, "2": 24, "3": 18, "4": 4, "5": 4, "6": 1, "7 to 48": 16}, "modes_that_carry_the_most_heat": [{"branch": 2, "at": "q = (0, 0, 1/5)", "equivalent_wavevectors": 2, "frequency_cm-1": 31, "speed_km_per_s": 4.6, "lifetime_ps": 190, "percent_of_heat": 6.5}, {"branch": 1, "at": "q = (0, 1/5, 1/5)", "equivalent_wavevectors": 4, "frequency_cm-1": 38, "speed_km_per_s": 4.2, "lifetime_ps": 120, "percent_of_heat": 5.8}, {"branch": 1, "at": "q = (0, 1/5, 0)", "equivalent_wavevectors": 2, "frequency_cm-1": 21, "speed_km_per_s": 3.1, "lifetime_ps": 300, "percent_of_heat": 4.6}, {"branch": 1, "at": "q = (1/11, 0, 0)", "equivalent_wavevectors": 2, "frequency_cm-1": 26, "speed_km_per_s": 3.4, "lifetime_ps": 170, "percent_of_heat": 3.8}, {"branch": 3, "at": "q = (0, 1/5, 0)", "equivalent_wavevectors": 2, "frequency_cm-1": 55, "speed_km_per_s": 8.1, "lifetime_ps": 30, "percent_of_heat": 3.0}, {"branch": 3, "at": "q = (1/11, 1/5, 0)", "equivalent_wavevectors": 4, "frequency_cm-1": 83, "speed_km_per_s": 7.6, "lifetime_ps": 15, "percent_of_heat": 2.7}, {"branch": 2, "at": "q = (1/11, 1/5, 1/5)", "equivalent_wavevectors": 8, "frequency_cm-1": 53, "speed_km_per_s": 4.2, "lifetime_ps": 28, "percent_of_heat": 2.6}, {"branch": 2, "at": "q = (1/11, 0, 0)", "equivalent_wavevectors": 2, "frequency_cm-1": 37, "speed_km_per_s": 4.3, "lifetime_ps": 64, "percent_of_heat": 2.4}], "heat_capacity_weighted_anharmonic_linewidth_percent_of_frequency": 3.1, "cubic_forces_at_classical_thermal_displacements_percent_of_harmonic": 15, "four_phonon_percent_of_heat_carrying_phonons_scattering": 8, "tunnelling_percent_of_conductivity": 8}, "structure": {"cell": {"a": 3.734, "b": 9.875, "c": 9.945}, "sites": [["Fe", "8f", 0, 0.14, 0.0623], ["Ti", "4c", 0, 0.8191, 0.25], ["O", "4c", 0, 0.2527, 0.25], ["O", "8f", 0, 0.0474, 0.6188], ["O", "8f", 0, 0.3064, 0.5783]], "relaxed_in": "r²SCAN+U (U = 2.5 eV on Fe and 1.4 eV on Ti)", "starting_structure": "a calculated one from the Materials Project"}, "ground_state": {"method": "r²SCAN+U", "program": "dft", "energy_above_hull_meV_per_atom": 28, "magnetic_order": "antiferromagnetic"}, "notes_on_the_results": {"notes": ["The forces are those of the antiferromagnetic state that was calculated, at 0 K. Its spins then have less symmetry than the crystal, so the fit averages the force constants over their domains, and misses the harmonic forces by 0.2%. Heat that the spins carry is left out, and so is their scattering of phonons. That scattering would lower the lattice's part, above all where the spins are disordered. In our test at 300 K, MnF₂, MnO and MnTe, and NiO and Fe₂O₃ with a U, came out at 0.7 to 1.4 times their measured conductivities, but Cr₂O₃ at 3.4 times.", "The conductivity would be 8% higher without four-phonon scattering, and unchanged in the relaxation-time approximation.", "Our own correction for the longest sound waves, which phono3py's mesh samples poorly, gives 16% of the conductivity.", "Tunnelling isn't calculated again for the mean values without four-phonon scattering, with one isotope of each element and in grains, but is held at 0.72 W/(m K).", "By the fitted force constants, the lowest optical mode at Γ is 126 cm⁻¹, moving the atoms mostly along b, with 61% of its kinetic energy on Fe and 38% on O (23% on O3 and 15% on O2); and the lowest mode of the waves that double the cell, at q = (0, 0, 1/2), is 69 cm⁻¹, moving the atoms mostly along b, with 47% of its kinetic energy on Fe, 32% on O (15% on O3 and 12% on O2) and 21% on Ti.", "A separate calculation of its harmonic spectrum, by frozen waves, found no imaginary mode at its own wavevectors.", "The remaining notes are on the crystal's structure and ground state.", "Another structure of this formula, one from the Materials Project in space group Cmc2_1, lies 9 meV per atom below the crystal."]}, "run_times": {"this_property": ["Drawing of randomly displaced supercells: 3 s on 4 vCPUs (AMD EPYC).", "r²SCAN+U single point, 50 runs (spin-polarised): from 22 s (96 atoms, 3 k-points) to 3.0 min (160 atoms, 6 k-points) on 16 vCPUs (AMD EPYC), summing to 55 min.", "PBEsol+U single point (32 atoms, 36 k-points, spin-polarised): 32 s on 4 vCPUs (AMD EPYC).", "PBEsol+U single point (32 atoms, 120 k-points, spin-polarised): 30 s on 16 vCPUs (AMD EPYC).", "PBEsol+U relaxation (32 atoms, 36 k-points, spin-polarised, 6 steps): 23 s on 16 vCPUs (AMD EPYC).", "PBEsol+U single point with band energies, 2 runs (32 atoms, 120 k-points, spin-polarised): 35 s (bands at 14 k-points) and 52 s (bands at 77 k-points) on 16 vCPUs (AMD EPYC).", "PBEsol+U DFPT permittivity and Born charges with their ground state (32 atoms, 40 k-points, 48-point k-mesh for the field's response in a reduced basis, spin-polarised): 6.2 min on 16 vCPUs (AMD EPYC).", "phono3py and FourPhonon, phonon Boltzmann transport with three-phonon scattering and randomly sampled four-phonon processes, after a fit of force constants to given forces (16 atoms, 550 three-phonon q-points): 3.5 min on 16 vCPUs (Intel Xeon).", "Together these used 18 vCPU-hours."]}}